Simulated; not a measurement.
{"material": "amorphous Al₀.₇Mg₀.₃O₁.₃₅ on 4H-SiC", "family": "amorphous insulators on GaN and silicon carbide", "design": {"channel": "4H-SiC", "host": "Al", "guest": "Mg", "share": 0.3, "nitrogen": 0}, "what": "one cell of amorphous Al₀.₇Mg₀.₃O₁.₃₅", "formula": "Al38Mg16O73", "method": "Quenched from the melt with the learned potential PET-MAD, which also gave the vibrations, and relaxed with its cell in r²SCAN (our DFT code). The gap with vibrations is from one snapshot, so its difference from the gap at rest is noisy. A gap is at Γ. It passes over one filled level for every 20 anions, and up to as many empty ones that are spread over fewer than ten atoms. Our DFT code is version 0.2.0, and VASP is version 6.6.1, in our patched build r10. PET-MAD gives forces in two ways, as the gradient of its energy and by a quicker direct prediction, which needn't agree with it. This cell was quenched with the gradient, and the glasses in the method's own check against measurements with the direct forces. The optical permittivity is from r²SCAN in VASP.", "check_against_measurements": {"summary": "Barriers for holes were compared with 18 photoemission values from three groups, mostly of simple oxides on GaN. A change of insulator within one group's values was 0.63 eV off, against 1.03 eV for predicting no change, but among the metal oxides alone it was hardly better than predicting no change. Barriers for electrons failed the same check (1.6 eV off, no better than no change), and oxynitrides, the interface's own dipole and the other properties are unchecked.", "properties": {"barrier for holes": {"bar": "missed, with an error in a change of 0.63 eV, where 0.5 was allowed and predicting no change gives 1.03", "least_change_taken_as_resolved": "0.65 eV"}}, "failed": {"barrier for electrons": "an error in a change of 1.63 eV, against a bar of 0.50 and 1.60 for predicting no change"}}, "known_limit": "Against 12 measured cases on GaN and SiC, ten of this method's conduction edges were within about 0.8 eV, as often high as low. MgO's was about 3 eV too low, and that of an oxide of Al and Ti 1.5 eV too high. So a change in the barrier for electrons between insulators was no better than predicting none.", "caveats": ["By our own rule, a cell is partly crystallised if its cations' strongest Bragg peak is over half a perfect crystal's. Glassy ones have 0.15 to 0.4 of it, and some lie between.", "The hybrid's gaps of these glasses can miss those of real films by about 2 eV either way. Silica's is 9.9 eV against a measured 8.9 (Afanas'ev and Stesmans, 2000), and MgO's barriers on GaN are 2.3 eV for holes and 0.1 for electrons, against a measured 1.2 and 2.8 (Supardan and colleagues, 2019)."], "quench_ps": 14.1, "partly_crystallised": false, "density_g_cm3": 2.921, "optical_permittivity_zz": 2.696, "gap_ev": {"r2scan": 4.053, "hse06": 5.109, "dielectric_dependent_pbe0": 7.038, "dielectric_dependent_pbe0_with_vibrations": 6.718}, "cations": {"Al": {"anions_around": 4.342, "median_bond_angstrom": 1.786}, "Mg": {"anions_around": 4.812, "median_bond_angstrom": 2.04}}, "largest_force_left_ev_angstrom": 0.024, "structure_from_learned_potential": {"lattice_angstrom": [[11.386, 0.0, 0.0], [0.0, 11.386, 0.0], [0.0, 0.0, 11.386]], "sites_fractional": [["Al", 0.7308, 0.926, 0.333], ["Mg", 0.3936, 0.2808, 0.6645], ["Al", 0.8446, 0.8936, 0.5451], ["O", 0.4469, 0.0115, 0.395], ["O", 0.7693, 0.5818, 0.3226], ["O", 0.431, 0.5413, 0.8419], ["Al", 0.7877, 0.2082, 0.4876], ["O", 0.2197, 0.8973, 0.6743], ["O", 0.1474, 0.4335, 0.3736], ["O", 0.1199, 0.8257, 0.1741], ["Mg", 0.8833, 0.397, 0.6256], ["Al", 0.7566, 0.9461, 0.8096], ["O", 0.3867, 0.9843, 0.8559], ["O", 0.2316, 0.6325, 0.2198], ["Al", 0.2656, 0.2491, 0.172], ["Al", 0.5652, 0.4731, 0.8008], ["Al", 0.3225, 0.5266, 0.1485], ["O", 0.0245, 0.6442, 0.3465], ["Mg", 0.1392, 0.3147, 0.7702], ["O", 0.7015, 0.6102, 0.0237], ["Mg", 0.584, 0.3828, 0.5328], ["Al", 0.1554, 0.5898, 0.4163], ["O", 0.4976, 0.9992, 0.1009], ["Al", 0.1527, 0.8063, 0.7817], ["O", 0.8916, 0.1965, 0.0806], ["O", 0.5763, 0.4043, 0.9417], ["O", 0.8227, 0.8182, 0.3892], ["O", 0.2805, 0.7216, 0.8275], ["Mg", 0.1103, 0.0074, 0.198], ["O", 0.6551, 0.0571, 0.7401], ["O", 0.177, 0.983, 0.4139], ["Al", 0.3833, 0.6696, 0.4715], ["O", 0.0617, 0.5272, 0.1256], ["Mg", 0.6048, 0.587, 0.3876], ["O", 0.0993, 0.6856, 0.6947], ["Al", 0.0035, 0.5651, 0.7445], ["O", 0.6386, 0.2109, 0.5426], ["O", 0.4893, 0.2329, 0.2592], ["O", 0.114, 0.2886, 0.1716], ["O", 0.6582, 0.5954, 0.7838], ["O", 0.6566, 0.9543, 0.4699], ["Al", 0.6024, 0.2521, 0.9435], ["Al", 0.0218, 0.0367, 0.4509], ["O", 0.9939, 0.8877, 0.5071], ["O", 0.9063, 0.4169, 0.2433], ["Mg", 0.6665, 0.9764, 0.1018], ["Al", 0.5955, 0.5037, 0.0603], ["Al", 0.7839, 0.4181, 0.3398], ["O", 0.3504, 0.2005, 0.0465], ["Al", 0.4937, 0.8775, 0.3277], ["Al", 0.097, 0.4971, 0.9739], ["Mg", 0.4393, 0.3892, 0.3394], ["O", 0.7633, 0.2327, 0.3055], ["O", 0.0992, 0.0852, 0.043], ["Mg", 0.932, 0.1016, 0.679], ["Mg", 0.1541, 0.8448, 0.52], ["O", 0.0785, 0.3439, 0.9464], ["O", 0.6827, 0.4204, 0.1548], ["Al", 0.6835, 0.2143, 0.7093], ["O", 0.2031, 0.4956, 0.7897], ["O", 0.6172, 0.2008, 0.0881], ["Al", 0.6337, 0.288, 0.2295], ["Al", 0.0838, 0.036, 0.8977], ["O", 0.0135, 0.4145, 0.7196], ["O", 0.8553, 0.948, 0.6937], ["O", 0.8555, 0.0651, 0.4765], ["Al", 0.5969, 0.8399, 0.5565], ["Al", 0.8674, 0.1396, 0.2312], ["O", 0.323, 0.3881, 0.2113], ["Al", 0.0578, 0.4153, 0.2433], ["Al", 0.4719, 0.1434, 0.1327], ["O", 0.9561, 0.1159, 0.8553], ["O", 0.756, 0.0119, 0.954], ["O", 0.2215, 0.2776, 0.6196], ["O", 0.7742, 0.7997, 0.8735], ["Mg", 0.5337, 0.0805, 0.518], ["O", 0.3741, 0.6736, 0.6259], ["Mg", 0.222, 0.0871, 0.647], ["O", 0.3288, 0.3027, 0.8315], ["Al", 0.3912, 0.668, 0.9415], ["Al", 0.2451, 0.6089, 0.69], ["O", 0.4578, 0.57, 0.0837], ["Mg", 0.9329, 0.7612, 0.9471], ["Mg", 0.8225, 0.5432, 0.1387], ["O", 0.5146, 0.9009, 0.6676], ["O", 0.5083, 0.7691, 0.4458], ["Al", 0.8319, 0.1458, 0.9429], ["O", 0.5018, 0.1646, 0.8684], ["Al", 0.239, 0.3829, 0.5119], ["Al", 0.3166, 0.4451, 0.8769], ["O", 0.6371, 0.5467, 0.5518], ["Al", 0.3414, 0.1526, 0.8927], ["O", 0.4318, 0.5654, 0.3679], ["Al", 0.0656, 0.6754, 0.1929], ["O", 0.333, 0.7697, 0.0456], ["O", 0.9985, 0.0917, 0.2978], ["O", 0.2387, 0.7194, 0.4373], ["O", 0.0656, 0.1079, 0.5812], ["Al", 0.4981, 0.0376, 0.7581], ["O", 0.2679, 0.1083, 0.2353], ["O", 0.0618, 0.8792, 0.8837], ["Al", 0.7291, 0.6247, 0.6443], ["O", 0.782, 0.0142, 0.2191], ["O", 0.826, 0.2325, 0.6508], ["O", 0.3499, 0.8687, 0.2695], ["O", 0.7286, 0.7745, 0.6011], ["Al", 0.0422, 0.2313, 0.0457], ["O", 0.8703, 0.5739, 0.6629], ["O", 0.1964, 0.1177, 0.8261], ["O", 0.6199, 0.8613, 0.2453], ["Al", 0.8758, 0.6948, 0.3191], ["O", 0.0027, 0.6027, 0.9018], ["O", 0.3976, 0.3606, 0.5033], ["Al", 0.6628, 0.6983, 0.9028], ["O", 0.9104, 0.701, 0.1601], ["Mg", 0.4335, 0.8946, 0.9903], ["O", 0.4153, 0.1131, 0.6462], ["O", 0.2066, 0.5286, 0.5548], ["Al", 0.2674, 0.7796, 0.1801], ["O", 0.7349, 0.2403, 0.8661], ["O", 0.5738, 0.3478, 0.7089], ["Mg", 0.3762, 0.8249, 0.7213], ["Al", 0.3058, 0.0074, 0.3413], ["O", 0.5208, 0.759, 0.9149], ["O", 0.2566, 0.5114, 0.0043], ["O", 0.6194, 0.3995, 0.3599], ["O", 0.8334, 0.3603, 0.4721]]}, "structure_after_r2scan": {"lattice_angstrom": [[11.676, 0.241, -0.09], [0.241, 11.043, 0.111], [-0.09, 0.111, 11.393]], "sites_fractional": [["Al", 0.7241, 0.9222, 0.3371], ["Mg", 0.3912, 0.2828, 0.6673], ["Al", 0.8518, 0.8903, 0.5559], ["O", 0.4242, 0.0065, 0.4092], ["O", 0.7728, 0.5814, 0.3339], ["O", 0.4235, 0.5378, 0.8446], ["Al", 0.7868, 0.2072, 0.4946], ["O", 0.2344, 0.8987, 0.6677], ["O", 0.1529, 0.4249, 0.3635], ["O", 0.1229, 0.8242, 0.1784], ["Mg", 0.8764, 0.4036, 0.6237], ["Al", 0.7484, 0.9483, 0.8105], ["O", 0.3895, 0.9881, 0.8583], ["O", 0.245, 0.6162, 0.2341], ["Al", 0.2594, 0.2417, 0.1685], ["Al", 0.5587, 0.4775, 0.8016], ["Al", 0.3197, 0.5145, 0.1407], ["O", 0.0331, 0.6465, 0.3472], ["Mg", 0.1395, 0.3093, 0.7635], ["O", 0.6894, 0.6179, 0.0308], ["Mg", 0.5825, 0.3921, 0.5337], ["Al", 0.1786, 0.591, 0.3903], ["O", 0.5119, 0.9941, 0.1018], ["Al", 0.168, 0.8109, 0.7758], ["O", 0.8905, 0.1947, 0.0813], ["O", 0.5855, 0.4094, 0.9413], ["O", 0.8224, 0.8201, 0.4058], ["O", 0.2852, 0.7241, 0.833], ["Mg", 0.1049, 0.009, 0.2062], ["O", 0.6544, 0.0565, 0.7371], ["O", 0.1642, 0.9714, 0.4097], ["Al", 0.3918, 0.673, 0.4758], ["O", 0.0585, 0.5448, 0.1252], ["Mg", 0.613, 0.595, 0.3946], ["O", 0.1116, 0.6944, 0.68], ["Al", 0.0222, 0.5631, 0.732], ["O", 0.6401, 0.217, 0.5428], ["O", 0.5061, 0.2116, 0.2779], ["O", 0.1131, 0.2956, 0.1623], ["O", 0.6509, 0.5982, 0.7831], ["O", 0.6335, 0.97, 0.453], ["Al", 0.6019, 0.2511, 0.9421], ["Al", 0.0189, 0.0299, 0.4573], ["O", 0.9966, 0.8787, 0.521], ["O", 0.9069, 0.4217, 0.2386], ["Mg", 0.6752, 0.9506, 0.1012], ["Al", 0.5947, 0.5032, 0.0639], ["Al", 0.7873, 0.4125, 0.3356], ["O", 0.3521, 0.1874, 0.053], ["Al", 0.4957, 0.8829, 0.3349], ["Al", 0.0878, 0.5067, 0.9765], ["Mg", 0.4447, 0.3877, 0.3394], ["O", 0.7667, 0.2321, 0.3065], ["O", 0.099, 0.0856, 0.045], ["Mg", 0.9333, 0.0993, 0.6839], ["Mg", 0.1547, 0.8337, 0.5256], ["O", 0.0645, 0.3536, 0.9417], ["O", 0.6846, 0.424, 0.1641], ["Al", 0.6792, 0.2166, 0.7075], ["O", 0.2014, 0.4966, 0.7727], ["O", 0.6099, 0.213, 0.0915], ["Al", 0.6352, 0.2868, 0.2364], ["Al", 0.0876, 0.0406, 0.8981], ["O", 0.0188, 0.4125, 0.6946], ["O", 0.8674, 0.9329, 0.7155], ["O", 0.851, 0.0556, 0.4966], ["Al", 0.5944, 0.8598, 0.558], ["Al", 0.8619, 0.1338, 0.2292], ["O", 0.3326, 0.3728, 0.2082], ["Al", 0.0543, 0.421, 0.2406], ["Al", 0.4819, 0.1414, 0.1376], ["O", 0.9576, 0.1233, 0.8594], ["O", 0.7611, 0.0081, 0.9562], ["O", 0.2245, 0.2716, 0.6152], ["O", 0.759, 0.7964, 0.8631], ["Mg", 0.5092, 0.1278, 0.4819], ["O", 0.3789, 0.6657, 0.6291], ["Mg", 0.2233, 0.0855, 0.6452], ["O", 0.3239, 0.3013, 0.8326], ["Al", 0.3898, 0.6673, 0.9459], ["Al", 0.2483, 0.6039, 0.6699], ["O", 0.4514, 0.5583, 0.081], ["Mg", 0.9295, 0.7802, 0.8365], ["Mg", 0.81, 0.5615, 0.1486], ["O", 0.5209, 0.8916, 0.6836], ["O", 0.5123, 0.7713, 0.4567], ["Al", 0.8333, 0.1439, 0.9438], ["O", 0.5029, 0.166, 0.8686], ["Al", 0.2393, 0.3713, 0.4987], ["Al", 0.3072, 0.4485, 0.8721], ["O", 0.6605, 0.5448, 0.5568], ["Al", 0.3444, 0.1487, 0.8951], ["O", 0.4466, 0.5611, 0.3848], ["Al", 0.0424, 0.6929, 0.1909], ["O", 0.3298, 0.7658, 0.0531], ["O", 0.9868, 0.0857, 0.3047], ["O", 0.2505, 0.7238, 0.4335], ["O", 0.0631, 0.1046, 0.585], ["Al", 0.4995, 0.0372, 0.7552], ["O", 0.2522, 0.1053, 0.2434], ["O", 0.0688, 0.8859, 0.8638], ["Al", 0.7323, 0.6359, 0.653], ["O", 0.7755, 0.0094, 0.2214], ["O", 0.8204, 0.2348, 0.6567], ["O", 0.3554, 0.8639, 0.2678], ["O", 0.727, 0.7911, 0.6047], ["Al", 0.0352, 0.2359, 0.0423], ["O", 0.8775, 0.5998, 0.677], ["O", 0.1962, 0.1215, 0.8278], ["O", 0.6198, 0.847, 0.2544], ["Al", 0.8785, 0.6918, 0.3381], ["O", 0.0125, 0.6139, 0.8825], ["O", 0.3972, 0.3381, 0.4943], ["Al", 0.6535, 0.7, 0.9026], ["O", 0.8928, 0.7143, 0.1828], ["Mg", 0.4285, 0.895, 0.0007], ["O", 0.4215, 0.1149, 0.6413], ["O", 0.2208, 0.5249, 0.5365], ["Al", 0.2681, 0.7699, 0.1893], ["O", 0.7305, 0.2372, 0.8658], ["O", 0.5651, 0.3522, 0.708], ["Mg", 0.3861, 0.8173, 0.7283], ["Al", 0.293, 0.9943, 0.3453], ["O", 0.5122, 0.7581, 0.9176], ["O", 0.2455, 0.5058, 0.0016], ["O", 0.621, 0.3982, 0.3627], ["O", 0.8418, 0.3545, 0.4691]]}, "run_times": ["r²SCAN and HSE06 on the channel's crystal in our DFT code (8 atoms): 8 s on 16 vCPUs (Intel Xeon).", "melt and quench of the insulator on the channel with PET-MAD, 10 runs (295 atoms): 669 to 1,123 s each on 16 vCPUs (AMD EPYC, Intel Xeon).", "r²SCAN relaxation of the stack in our DFT code, 10 runs (391 atoms): 143 to 225 s each on 16 vCPUs (AMD EPYC, Intel Xeon).", "melt, quench and vibrations of the glass with PET-MAD, on its energy's gradient, 6 runs (127 atoms): 3,859 to 5,765 s each on 4 vCPUs (AMD EPYC).", "r²SCAN relaxation of the glass in our DFT code, 6 runs (127 atoms): 131 to 364 s each on 16 vCPUs (AMD EPYC, Intel Xeon).", "levels of the glass in our DFT code, once with HSE06 and twice with dielectric-dependent PBE0, 6 runs (127 atoms): 166 to 451 s each on 16 vCPUs (AMD EPYC, Intel Xeon)."]}